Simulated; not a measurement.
{"formula": "Mg(HSO4)2", "space_group": "P2_1/c", "property": "effective masses", "method": {"name": "r²SCAN without spin–orbit coupling or phonons, as the bare bands' conductivity masses, averaged over each edge's carriers at 300 K", "program": "The DFT code and BoltzTraP2 26.3.1", "known_error": "We have no test on bands as narrow as its holes', whose masses depend strongly on the functional, and whose real carriers often hop as small polarons, while in our tests the electrons' masses of 12 semiconductors were 8% off HSE06's."}, "notes": ["A carrier's mass is the harmonic mean over directions.", "The distance to the next band is the least at one k-point, among the states within 0.1 eV of the edge.", "The remaining notes are on the crystal's structure and ground state.", "The gap in r²SCAN is typically 20 to 30% too narrow, by our tests."], "values": {"electron_mass_mₑ": 0.55, "electron_masses_by_direction_mₑ": {"along b": 0.52, "at 13° from c": 0.55, "at 13° from the normal to the bc plane": 0.58}, "electron_density_of_states_mass_mₑ": 0.55, "effective_density_of_conduction_states_at_300_K_per_cm3": 1e+19, "conduction_bottom_at": "Γ", "distance_to_the_next_conduction_band_eV": 1.87, "hole_mass_mₑ": 4.0, "hole_masses_by_direction_mₑ": {"at 6° from a": 2.9, "along b": 3.3, "at 6° from the normal to the ab plane": 9.5}, "hole_density_of_states_mass_mₑ": 4.2, "effective_density_of_valence_states_at_300_K_per_cm3": 2.1e+20, "valence_top_at": "Γ", "distance_to_the_next_valence_band_eV": 0.0}, "structure": {"cell": {"a": 4.936, "b": 8.269, "c": 8.075, "beta": 117.33}, "sites": [["Mg", "2a", 0, 0, 0], ["H", "4e", 0.4295, -0.0213, 0.6432], ["S", "4e", 0.3333, 0.1758, 0.772], ["O", "4e", 0.0848, 0.1182, 0.8048], ["O", "4e", 0.2914, 0.1551, 0.2111], ["O", "4e", 0.3217, 0.0831, 0.6004], ["O", "4e", 0.3679, 0.6502, 0.5701]], "relaxed_in": "r²SCAN", "starting_structure": "a measured one from the Crystallography Open Database"}, "ground_state": {"method": "r²SCAN", "program": "dft", "energy_above_hull_meV_per_atom": 0, "magnetic_order": "none"}, "run_times": {"this_property": ["r²SCAN single point with band energies, 5 runs (26 atoms, 36 k-points): from 8 s (bands at 65 k-points) to 18 s (bands at 320 k-points) on 16 vCPUs (AMD EPYC), summing to 74 s.", "BoltzTraP2, band interpolation and Boltzmann transport (26 atoms, 7 bands, 501 irreducible k-points): 5 s on 4 vCPUs (Intel Xeon).", "Together these used 20 vCPU-minutes."]}}